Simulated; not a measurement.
{"formula": "Pt4B", "space_group": "Ccce", "property": "electric field gradients and quadrupole couplings", "method": {"name": "r²SCAN", "program": "dft", "known_error": "These runs use's own PAW data, which differ from the ground state's."}, "notes": ["The gradients are for atoms at rest. Vzz is the tensor's principal value of largest size. A coupling is the size of eQVzz/h, for the isotope's tabulated quadrupole moment Q (Stone, IAEA, INDC(NDS)-0833, 2021).", "Spin–orbit coupling is left out, which can move the gradients at and beside Pt. In our tests it moved some heavy elements' by next to nothing, and Bi's in Bi₂Se₃ by over half.", "We haven't compared a gradient at Pt with measurement, so the known error doesn't cover it."], "caution": "Some of these results are doubtful; see the notes after them.", "values": {"sites": {"Pt": {"Vzz_1e21_V_per_m2": -9.73, "asymmetry": 0.81, "Vzz_axis": "at 80° to its shortest bond (to B)"}, "B": {"Vzz_1e21_V_per_m2": 1.29, "asymmetry": 0.07, "isotope": "11B", "quadrupole_coupling_size_MHz": 1.27, "highest_NQR_line_MHz": 0.634}}}, "structure": {"origin_choice": 2, "cell": {"a": 5.532, "b": 10.147, "c": 5.092}, "sites": [["Pt", "16i", 0.1285, 0.1193, 0.514], ["B", "4a", 0, 0.25, 0.25]], "relaxed_in": "r²SCAN", "starting_structure": "a calculated one from the Alexandria database"}, "ground_state": {"method": "r²SCAN", "program": "dft", "energy_above_hull_meV_per_atom": 82, "magnetic_order": "none"}, "notes_on_the_results": {"notes": ["By Löwdin's projections in the DFT code, Pt's d orbitals hold 8.96 electrons, and dxy + dx²−y² − (dxz + dyz)/2 − dz² is −0.07, with z along the axis of Vzz. These counts move charge from anions to cations, so they compare only between sites with like neighbours, and to about 0.03 electron. A positive imbalance makes Vzz more positive, but uneven p orbitals, which aren't counted, often outweigh it.", "The gradient at Pt is what is left of large parts that cancel.", "At B, a coarser mesh of k-points may change the gradient by up to a quarter, or by 0.04 × 10²¹ V/m² where it is small.", "Where the asymmetry is near 1, Vzz's sign and axis say little.", "The remaining notes are on the crystal's structure and ground state.", "Another structure of this formula, one from our own calculations in space group Pmma, lies 65 meV per atom below the crystal."]}, "run_times": {"this_property": ["r²SCAN single point with electric field gradients (10 atoms, 2,880 k-points): 82 s on 4 vCPUs (Intel Xeon).", "r²SCAN single point with electric field gradients on a coarser k-mesh as a check (10 atoms, 1,400 k-points): 57 s on 4 vCPUs (Intel Xeon).", "r²SCAN single point (10 atoms, 640 k-points): 58 s on 4 vCPUs (Intel Xeon).", "Together these used 13 vCPU-minutes."]}}